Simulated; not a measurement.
{"formula": "La2Rh3Sn5", "space_group": "Ibam", "property": "dilute substitutional solute", "of": {"solute": "Al"}, "method": {"name": "r²SCAN supercell, relaxed in a fixed cell and corrected for its strain", "program": "dft", "known_error": "In pure non-magnetic metals, plain r²SCAN missed 22 measured heats of solution by 0.13 eV on average and up to 0.5, 32 changes of volume by 0.6 Å³ and up to 3.8, with transition metals' the worst, and 18 bindings with a vacancy by 0.07 eV and up to 0.2, and all three heats at saturation were 0.3 to 0.7 eV too high; no compound was checked; no magnet was checked in this functional."}, "notes": ["One atom of Al took the place of one of Sn or Rh or La in an antiferromagnetic supercell of 80 atoms that repeats every 9.1 Å, and the atoms were relaxed in the fixed cell. Each of nine unlike sites was calculated.", "An element's sites are numbered in the order in which the structure lists them.", "The values leave out spin–orbit coupling."], "caution": "The crystal's structure or ground state is in some doubt; see the notes after the results.", "structure": {"cell": {"a": 10.927, "b": 12.909, "c": 6.456}, "sites": [["La", "8j", 0.2295, 0.3579, 0], ["Rh", "4a", 0, 0, 0.25], ["Rh", "8j", 0.1075, 0.6399, 0], ["Sn", "4b", 0.5, 0, 0.25], ["Sn", "8g", 0, 0.225, 0.25], ["Sn", "8j", 0.1642, 0.0891, 0]], "relaxed_in": "r²SCAN", "starting_structure": "a measured one from the Crystallography Open Database"}, "values": {"replaces": "Sn", "site": ["Sn", "8g", 0, 0.225, 0.25], "heat_of_solution_from_its_element_eV": -0.64, "chemical_potential_of_the_replaced_atom_for_that_heat_from_its_element_eV": -0.45, "heat_of_solution_at_saturation_eV": 1.0, "change_of_volume_Å3_per_solute_atom": -7.4}, "ground_state": {"method": "r²SCAN", "program": "dft", "energy_above_hull_meV_per_atom": 0, "magnetic_order": "antiferromagnetic", "kind_of_order_is_decided_in_this_method": false}, "notes_on_the_results": {"notes": ["Its heat of solution on Sn2 is −0.64 eV, counted from fcc Al (space group Fm-3m), so dissolving it gives off heat. That is for the growth of the host that favours the solute most, with a chemical potential, counted from the element at 0 K, of −0.45 eV for Sn, in equilibrium with solid LaRhSn₂ from the Materials Project and solid LaRh₂Sn₂ from OQMD. The heat would be −0.57 eV on Sn3, −0.56 eV on Sn3, −0.51 eV on Sn1, −0.03 eV on Rh1, 0.48 eV on Rh2, 0.49 eV on Rh2, 1.41 eV on La and 1.42 eV on La, in the growth that favours each. So those differences needn't be site preferences. The Al prefers the site of Sn2 to that of Rh1 by 0.82 eV where the host is grown poorest in Sn, the site of Sn2 to that of Rh1 by 0.41 eV where it is poorest in Rh, and the site of Sn2 to that of Rh1 by 0.49 eV where it is poorest in La. At saturation the heat on Sn2 is 1.00 eV, with chemical potentials, counted from the elements at 0 K, of −1.44 eV for Al and −0.24 eV for Sn, in equilibrium with solid LaRhSn₂ from the Materials Project and solid RhAl from the Materials Project. The higher the heat at saturation, the less dissolves.", "With the Al on Sn2, relaxing moves the nearest atoms: 3 Rh by 0.05 to 0.27 Å inwards; 2 Sn by 0.02 Å inwards. The Al ends 0.17 Å off the site, and as nearest neighbours has 3 Rh at 2.50 to 2.68 Å and 2 Sn at 2.87 Å. By the cell's stress and the host's bulk modulus, each atom of Al would shrink the crystal by 7.4 Å³, or 32% of a mean atom's volume. The Al has next to no moment.", "On Sn3 the Al would change the volume by −7.2 Å³, and has 3 Rh at 2.46 to 2.53 Å and 2 Sn at 2.88 Å. On Sn3 it would change the volume by −7.2 Å³, and has 3 Rh at 2.45 to 2.53 Å and 2 Sn at 2.89 Å. On Sn1 it would change the volume by −7.5 Å³, and has 4 Rh at 2.52 Å and 2 Sn at 3.12 Å. On Rh1 it would change the volume by +8.0 Å³, and has 1 Rh at 2.67 Å and 6 Sn at 2.75 to 3.07 Å. On La it would change the volume by −7.5 Å³, ends 1.00 Å off the site, and has 2 Rh at 2.64 to 2.73 Å and 4 Sn at 2.85 to 3.07 Å.", "No site between the atoms was calculated. Each cell was relaxed again after the Al had been pushed 0.3 Å off its place, so that no symmetry could hold it. That gained no more than 0.02 eV. A lower form may still have been missed. Zero-point motion and the entropy of vibrations are left out.", "The remaining notes are on the crystal's structure and ground state.", "Learned potentials relaxed some other structures of this formula and put them higher, and DFT didn't calculate them, so one may still be lower.", "The magnetic order is undecided, since the lowest states are too close to rank with confidence. DFT often gives a metal weak moments that the real one lacks, so this one's may not be real."]}, "run_times": {"this_property": ["Choice of a supercell: 2 s on 16 vCPUs (AMD EPYC).", "r²SCAN single point, 3 runs (40 atoms, 200 k-points, spin-polarised): 6.8 to 10 min each on 16 vCPUs (Intel Xeon), summing to 24 min.", "r²SCAN single point, 9 runs (80 atoms, 100 k-points, spin-polarised): 16 to 28 min each on 32 vCPUs (Intel Xeon), summing to 3.3 h.", "r²SCAN relaxation in a fixed cell, 27 runs (80 atoms, 12 k-points, spin-polarised): from 2.7 min (4 steps) to 17 min (5 steps) on 16 vCPUs, summing to 3.7 h.", "Together these used 171 vCPU-hours.", "Its runs, timed or not, include those on the perfect crystal, but not any shared ones behind its elements' energies and its competing phases."]}}